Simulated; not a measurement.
{"formula": "La6IrO12", "space_group": "R-3", "property": "electronic permittivity and Born charges", "method": {"name": "HSE06 perturbation theory, with the ions held, on the structure from r²SCAN, in its magnetic order", "program": "dft", "known_error": "In our tests of HSE06 on 15 magnetic insulators, beside four in which it gave no value or didn't finish, the electronic permittivity was typically 6% from the measured one, and no crystal's mean error was much over 10%, except in two compounds of Eu, whose values were 20 and 51% too high, but no tested crystal had a moment on a 4d or 5d metal."}, "notes": ["The indices and the reflectance, at normal incidence, hold well below the gap and above the vibrations, and the polarisability is by Clausius and Mossotti's relation. A single permittivity is a mean over directions, and the single index and the reflectance follow from the mean electronic permittivity. The principal indices are listed lowest first, and the birefringence is their spread.", "Tensors have x along a and y in the plane of a and b, and a Born tensor is that of the atom at its site's listed position, with a row for each direction of the field. An element's sites are numbered in the structure's order.", "The structure's stability wasn't tested in HSE06.", "The values leave out spin–orbit coupling.", "The remaining notes are on the crystal's structure and ground state.", "With spin–orbit coupling a gap in r²SCAN is usually too narrow, so it needn't be nearer the real one than the gap without.", "The magnetic orders were compared without spin–orbit coupling, which is strong on Ir, and can change which is lowest.", "r²SCAN can choose the wrong magnetic order, or give one to a crystal that really has none."], "caution": "Some of these results are doubtful; see the notes after them.", "structure": {"cell": {"a": 10.309, "c": 9.925}, "sites": [["La", "18f", 0.0478, 0.2556, 0.6489], ["Ir", "3a", 0, 0, 0], ["O", "18f", 0.0375, 0.2279, 0.405], ["O", "18f", 0.042, 0.1771, 0.8941]], "relaxed_in": "r²SCAN", "starting_structure": "a calculated one from the Alexandria database"}, "values": {"electronic_permittivity": 4.61, "refractive_index": 2.15, "principal_refractive_indices": [2.095, 2.174, 2.174], "birefringence": 0.079, "reflectance_below_the_gap": 0.133, "electronic_polarisability_Å3_per_formula_unit": 39.7, "electronic_permittivity_tensor": [[4.72, 0, 0], [0, 4.72, 0], [0, 0, 4.39]], "born_charges_e": [{"site": "La", "mean": 4.24, "tensor": [[4.45, 0.28, -0.35], [0.26, 4.1, -0.29], [-0.47, 0.19, 4.17]]}, {"site": "Ir", "mean": 7.06, "tensor": [[7.69, -0.19, 0], [0.19, 7.69, 0], [0, 0, 5.81]]}, {"site": "O1", "mean": -2.8, "tensor": [[-3.06, -0.21, -0.15], [-0.19, -2.74, 0.07], [-0.09, -0.06, -2.59]]}, {"site": "O2", "mean": -2.62, "tensor": [[-1.84, 0.72, -0.36], [0.65, -3.47, 1.19], [-0.43, 1.29, -2.55]]}]}, "ground_state": {"method": "r²SCAN", "program": "dft", "energy_above_hull_meV_per_atom": 0, "magnetic_order": "antiferromagnetic"}, "notes_on_the_results": {"notes": ["Where the gap without exact exchange is narrow or closed, as it is here, HSE06's electronic permittivity can be far off.", "The remaining notes are on the crystal's structure and ground state.", "The ground state's band edges weren't searched for again with spin–orbit coupling, so its gap with that may be too wide.", "Without a U, the gap in r²SCAN of a compound with moments on an open d shell can be several times too narrow."]}, "run_times": {"this_property": ["HSE06 single point (38 atoms, 3×3×3 k-mesh, spin-polarised): 10 min on 16 vCPUs (AMD EPYC).", "HSE06 DFPT permittivity and Born charges with their ground state (38 atoms, 3×3×3 k-mesh, spin-polarised): 8.2 h on 32 vCPUs (AMD EPYC).", "Together these used 266 vCPU-hours."]}}